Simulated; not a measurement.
{"formula": "Sr2In2O5", "space_group": "C2/m", "property": "Seebeck coefficient against doping and temperature", "of": {"carriers": "electrons"}, "method": {"name": "Boltzmann equation at a constant relaxation time, on HSE06's bands with spin–orbit coupling, as our own script fitted them to its levels and r²SCAN's", "program": "The DFT code and BoltzTraP2 26.3.1", "known_error": "In our only tests with gaps over 1 eV in r²SCAN, on three oxides and TiCoSb, whose gaps reach 2.2 eV, it fell short of all 14 measured coefficients, typically by a third."}, "notes": ["BoltzTraP2 interpolated the bands from 363 k-points that symmetry leaves distinct, and misses further points near the edges by about 1 meV.", "Each mass is that of one parabolic band with as many electrons and the same conductivity or Seebeck coefficient.", "The values without an axis are for grains of all orientations side by side. In so low a symmetry the axes are the conductivity's principal ones, which are found anew at each doping and temperature.", "While one sign of carrier conducts, the coefficient depends on how the relaxation time changes with energy, and not on its length. The second set of values has scattering in proportion to the density of states, which in doped crystals missed measurements by more, nearly always falling short, and sometimes had the wrong sign.", "The highest power factor is sought among the dopings of 10¹⁷ to 10²¹ per cm³ that give the coefficient the carriers' own sign, and leave the Fermi level within 0.5 eV of the gap.", "Doping only moves the Fermi level in the static crystal's bands, which is crude at 10²¹ per cm³. Phonon drag and polarons are left out, and whether the crystal can be so doped or so heated isn't calculated.", "The remaining notes are on the crystal's structure and ground state.", "The gap of an oxide of Zn, Cd, In or tetravalent Sn in r²SCAN is often half the real one."], "caution": "Some of these results are doubtful; see the notes after them.", "structure": {"cell": {"a": 11.621, "b": 4.124, "c": 6.694, "beta": 123.84}, "sites": [["Sr", "4i", 0.3756, 0, 0.7252], ["In", "4i", 0.1117, 0, 0.8079], ["O", "2a", 0, 0, 0], ["O", "4i", 0.122, 0, 0.4998], ["O", "4i", 0.3497, 0, 0.0836]], "relaxed_in": "r²SCAN", "starting_structure": "a calculated one from the Alexandria database"}, "values": {"net_doping_per_cm3": [1e+18, 1e+19, 1e+20, 1e+21], "seebeck_coefficient_microvolt_per_K": {"300 K": [-337, -155, -43, null], "600 K": [-427, -235, -83, null], "900 K": [-481, -286, -117, null]}, "seebeck_coefficient_with_scattering_by_density_of_states_microvolt_per_K": {"300 K": [-289, -116, -24, null], "600 K": [-378, -189, -50, null], "900 K": [-429, -236, -76, null]}, "seebeck_coefficient_by_axis_microvolt_per_K": {"best conducting": {"300 K": [-337, -154, -42, null], "600 K": [-427, -235, -82, null], "900 K": [-481, -286, -116, null]}, "second": {"300 K": [-338, -155, -43, null], "600 K": [-428, -236, -83, null], "900 K": [-482, -288, -118, null]}, "third": {"300 K": [-337, -155, -43, null], "600 K": [-427, -235, -82, null], "900 K": [-481, -286, -117, null]}}, "conductivity_over_relaxation_time_1e18_per_ohm_m_s": {"300 K": [0.093, 0.92, 8.4, null], "600 K": [0.09, 0.89, 8.2, null], "900 K": [0.087, 0.86, 8.1, null]}, "conductivity_over_relaxation_time_by_axis_1e18_per_ohm_m_s": {"best conducting": {"300 K": [0.099, 0.98, 8.8, null], "600 K": [0.095, 0.94, 8.7, null], "900 K": [0.092, 0.91, 8.5, null]}, "second": {"300 K": [0.094, 0.93, 8.5, null], "600 K": [0.091, 0.9, 8.4, null], "900 K": [0.088, 0.88, 8.3, null]}, "third": {"300 K": [0.087, 0.86, 7.8, null], "600 K": [0.084, 0.83, 7.6, null], "900 K": [0.081, 0.8, 7.5, null]}}, "fermi_level_above_the_conduction_band_bottom_eV": {"300 K": [-0.03, 0.04, 0.25, null], "600 K": [-0.13, 0.01, 0.24, null], "900 K": [-0.24, -0.05, 0.22, null]}, "conductivity_mass_in_electron_masses": {"300 K": [0.3, 0.31, 0.34, null], "600 K": [0.31, 0.32, 0.34, null], "900 K": [0.32, 0.33, 0.35, null]}, "seebeck_mass_in_electron_masses": {"300 K": [0.3, 0.3, 0.31, null], "600 K": [0.3, 0.3, 0.31, null], "900 K": [0.3, 0.3, 0.31, null]}, "highest_power_factor_over_relaxation_time_1e10_W_per_m_K2_s": {"300 K": 2.2, "600 K": 6.2, "900 K": 11}, "doping_at_that_power_factor_per_cm3": {"300 K": 1e+19, "600 K": 4e+19, "900 K": 8e+19}, "seebeck_coefficient_at_that_power_factor_microvolt_per_K": {"300 K": -132, "600 K": -132, "900 K": -134}, "gap_of_these_bands_eV": 3.03}, "ground_state": {"method": "r²SCAN", "program": "dft", "energy_above_hull_meV_per_atom": 87, "magnetic_order": "none"}, "notes_on_the_results": {"notes": ["The bands are r²SCAN's, corrected by a fit to HSE06's own levels at 59 k-points. Near the edges the fit misses a point that is left out of it by about 2 meV, on average.", "The bands have a gap of 3.03 eV, against a gap of 2.22 eV in r²SCAN with spin–orbit coupling.", "Within 0.3 eV of their bottom, the conduction bands have minima at Γ (one valley).", "A null Seebeck coefficient at one doping is where the Fermi level would lie over 0.5 eV beyond the gap, which wasn't calculated.", "The remaining notes are on the crystal's structure and ground state.", "Another structure of this formula, a measured one (COD 2002271) in space group Ima2, lies 41 meV per atom below the crystal."]}, "run_times": {"this_property": ["r²SCAN+SOC single point with band energies, 6 runs (9 atoms, 72 k-points): from 11 s (bands at 13 k-points) to 27 s (bands at 123 k-points) on 16 vCPUs (Intel Xeon), summing to 1.8 min.", "Gaussian-process model of a hybrid's correction to the bands, 3 runs: 2 s each on 4 vCPUs (AMD EPYC), summing to 6 s.", "HSE06+SOC single point with band energies, 2 runs (9 atoms, 36 k-points, light settings): 80 s (bands at 20 k-points) and 88 s (bands at 26 k-points) on 16 vCPUs (Intel Xeon).", "BoltzTraP2, band interpolation and Boltzmann transport (9 atoms, 8 bands, 363 irreducible k-points): 9 s on 4 vCPUs (AMD EPYC).", "BoltzTraP2, band interpolation and search for valleys (9 atoms, 8 bands, 363 irreducible k-points): 5 s on 4 vCPUs (AMD EPYC).", "Together these used 74 vCPU-minutes."]}}